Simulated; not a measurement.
{"material": "amorphous Mg₀.₇In₀.₃O₁.₁₅ on 4H-SiC", "family": "amorphous insulators on GaN and silicon carbide", "design": {"channel": "4H-SiC", "host": "Mg", "guest": "In", "share": 0.3, "nitrogen": 0}, "what": "one cell of amorphous Mg₀.₇In₀.₃O₁.₁₅", "formula": "In18Mg42O69", "method": "Quenched from the melt with the learned potential PET-MAD, which also gave the vibrations, and relaxed with its cell in r²SCAN (our DFT code). The gap with vibrations is from one snapshot, so its difference from the gap at rest is noisy. A gap is at Γ. It passes over one filled level for every 20 anions, and up to as many empty ones that are spread over fewer than ten atoms. The optical permittivity is from r²SCAN in VASP.", "check_against_measurements": {"summary": "Barriers for holes were compared with 18 photoemission values from three groups, mostly of simple oxides on GaN. A change of insulator within one group's values was 0.63 eV off, against 1.03 eV for predicting no change, but among the metal oxides alone it was hardly better than predicting no change. Barriers for electrons failed the same check (1.6 eV off, no better than no change), and oxynitrides, the interface's own dipole and the other properties are unchecked.", "properties": {"barrier for holes": {"bar": "missed, with an error in a change of 0.63 eV, where 0.5 was allowed and predicting no change gives 1.03", "least_change_taken_as_resolved": "0.65 eV"}}, "failed": {"barrier for electrons": "an error in a change of 1.63 eV, against a bar of 0.50 and 1.60 for predicting no change"}}, "known_limit": "Against 12 measured cases on GaN and SiC, ten of this method's conduction edges were within about 0.8 eV, as often high as low. MgO's was about 3 eV too low, and that of an oxide of Al and Ti 1.5 eV too high. So a change in the barrier for electrons between insulators was no better than predicting none.", "caveats": ["By our own rule, a cell is partly crystallised if its cations' strongest Bragg peak is over half a perfect crystal's. Glassy ones have 0.15 to 0.4 of it, and some lie between.", "The hybrid's gaps of these glasses can miss those of real films by about 2 eV either way. Silica's is 9.9 eV against a measured 8.9 (Afanas'ev and Stesmans, 2000), and MgO's barriers on GaN are 2.3 eV for holes and 0.1 for electrons, against a measured 1.2 and 2.8 (Supardan and colleagues, 2019)."], "quench_ps": 14.4, "partly_crystallised": false, "density_g_cm3": 4.268, "optical_permittivity_zz": 3.38, "gap_ev": {"r2scan": 2.132, "hse06": 3.117, "dielectric_dependent_pbe0": 4.266, "dielectric_dependent_pbe0_with_vibrations": 4.002}, "cations": {"In": {"anions_around": 5.0, "median_bond_angstrom": 2.137}, "Mg": {"anions_around": 4.381, "median_bond_angstrom": 2.012}}, "largest_force_left_ev_angstrom": 0.046, "structure_from_learned_potential": {"lattice_angstrom": [[11.759, 0.0, 0.0], [0.0, 11.759, 0.0], [0.0, 0.0, 11.759]], "sites_fractional": [["O", 0.3069, 0.7478, 0.4925], ["O", 0.2225, 0.0992, 0.8332], ["In", 0.5997, 0.6025, 0.7685], ["O", 0.9642, 0.8413, 0.6237], ["O", 0.5825, 0.6533, 0.3635], ["Mg", 0.8687, 0.7549, 0.0585], ["O", 0.8669, 0.8324, 0.2064], ["Mg", 0.38, 0.973, 0.0026], ["O", 0.8608, 0.329, 0.6928], ["In", 0.8471, 0.7245, 0.5666], ["O", 0.3543, 0.8771, 0.8664], ["Mg", 0.5045, 0.5317, 0.2669], ["O", 0.3825, 0.6342, 0.0346], ["In", 0.2198, 0.1478, 0.6674], ["O", 0.8049, 0.4544, 0.267], ["In", 0.9531, 0.2353, 0.3251], ["O", 0.4078, 0.2166, 0.7278], ["Mg", 0.3473, 0.2466, 0.0102], ["Mg", 0.9576, 0.3428, 0.8313], ["O", 0.9116, 0.7238, 0.8918], ["In", 0.5628, 0.0243, 0.3334], ["In", 0.7402, 0.4857, 0.1049], ["In", 0.8283, 0.226, 0.0274], ["In", 0.5991, 0.7286, 0.5367], ["O", 0.1594, 0.5043, 0.0979], ["O", 0.55, 0.1739, 0.2443], ["Mg", 0.6846, 0.1825, 0.4917], ["O", 0.2376, 0.9593, 0.6206], ["O", 0.4012, 0.3652, 0.1161], ["Mg", 0.9829, 0.0249, 0.9057], ["In", 0.8993, 0.9987, 0.6494], ["O", 0.2859, 0.2981, 0.3101], ["O", 0.702, 0.5471, 0.5371], ["O", 0.4803, 0.8713, 0.3625], ["O", 0.6775, 0.3128, 0.0979], ["O", 0.1779, 0.5271, 0.5343], ["Mg", 0.4946, 0.8644, 0.7807], ["O", 0.618, 0.3007, 0.5872], ["Mg", 0.6794, 0.3807, 0.8834], ["In", 0.1481, 0.9263, 0.2692], ["Mg", 0.3789, 0.8896, 0.2206], ["Mg", 0.4589, 0.4868, 0.02], ["O", 0.2831, 0.2104, 0.5181], ["Mg", 0.6255, 0.9756, 0.6078], ["Mg", 0.5442, 0.7242, 0.0303], ["Mg", 0.2273, 0.9416, 0.7902], ["Mg", 0.0205, 0.5113, 0.4562], ["O", 0.9743, 0.1974, 0.9192], ["O", 0.1518, 0.7112, 0.6861], ["O", 0.0283, 0.5006, 0.8304], ["O", 0.7475, 0.5144, 0.7996], ["O", 0.5262, 0.449, 0.8654], ["O", 0.086, 0.101, 0.2962], ["Mg", 0.0822, 0.5569, 0.6782], ["In", 0.3668, 0.9231, 0.5014], ["Mg", 0.6532, 0.9211, 0.0927], ["O", 0.7551, 0.093, 0.6157], ["O", 0.5412, 0.0887, 0.4987], ["O", 0.2768, 0.3582, 0.8999], ["O", 0.255, 0.9424, 0.114], ["Mg", 0.8857, 0.5607, 0.9018], ["O", 0.4948, 0.607, 0.6199], ["Mg", 0.1247, 0.8346, 0.5665], ["O", 0.5147, 0.7194, 0.8614], ["Mg", 0.8066, 0.4807, 0.6457], ["Mg", 0.7558, 0.8291, 0.3337], ["Mg", 0.7244, 0.2371, 0.6959], ["O", 0.0015, 0.9976, 0.0684], ["Mg", 0.7814, 0.8095, 0.8412], ["Mg", 0.2139, 0.3525, 0.1649], ["O", 0.3085, 0.5573, 0.7834], ["In", 0.312, 0.6324, 0.623], ["O", 0.7211, 0.0668, 0.0326], ["O", 0.1946, 0.2186, 0.0613], ["O", 0.0942, 0.8147, 0.3998], ["O", 0.0849, 0.7791, 0.1564], ["O", 0.7003, 0.9629, 0.2494], ["O", 0.8853, 0.5867, 0.0773], ["O", 0.7159, 0.8619, 0.4987], ["Mg", 0.0618, 0.1468, 0.128], ["O", 0.8468, 0.9713, 0.8195], ["Mg", 0.588, 0.169, 0.0817], ["Mg", 0.98, 0.7416, 0.2941], ["Mg", 0.0604, 0.7532, 0.8258], ["Mg", 0.5082, 0.1391, 0.8278], ["O", 0.2999, 0.7488, 0.2596], ["O", 0.0247, 0.3454, 0.4495], ["O", 0.4959, 0.8614, 0.612], ["O", 0.4579, 0.1267, 0.9858], ["In", 0.998, 0.2686, 0.6002], ["Mg", 0.4553, 0.2302, 0.5697], ["O", 0.8373, 0.393, 0.9578], ["In", 0.2277, 0.6728, 0.1184], ["O", 0.0894, 0.9064, 0.8665], ["O", 0.0454, 0.3305, 0.2042], ["In", 0.9932, 0.4939, 0.1847], ["O", 0.562, 0.3967, 0.3454], ["O", 0.1779, 0.6931, 0.9393], ["O", 0.3539, 0.5474, 0.3542], ["In", 0.1839, 0.5114, 0.918], ["Mg", 0.2297, 0.151, 0.371], ["O", 0.5844, 0.5653, 0.1112], ["In", 0.2829, 0.4066, 0.4498], ["O", 0.4061, 0.4023, 0.5778], ["O", 0.0338, 0.0996, 0.6011], ["Mg", 0.6939, 0.31, 0.2769], ["O", 0.6703, 0.2177, 0.8488], ["Mg", 0.4459, 0.3007, 0.2613], ["Mg", 0.3427, 0.7073, 0.8878], ["Mg", 0.7353, 0.567, 0.3748], ["Mg", 0.4209, 0.7094, 0.3681], ["Mg", 0.1508, 0.2293, 0.8975], ["Mg", 0.5621, 0.449, 0.5193], ["O", 0.587, 0.9999, 0.7793], ["Mg", 0.7146, 0.0538, 0.8667], ["O", 0.1084, 0.2957, 0.735], ["O", 0.7895, 0.2287, 0.3843], ["Mg", 0.2021, 0.6702, 0.3773], ["In", 0.3871, 0.3915, 0.7607], ["O", 0.7098, 0.7965, 0.999], ["O", 0.4934, 0.8815, 0.0956], ["O", 0.7144, 0.7391, 0.6986], ["Mg", 0.8602, 0.9976, 0.1665], ["O", 0.0606, 0.5889, 0.3177], ["O", 0.8902, 0.1622, 0.1752], ["O", 0.2985, 0.9998, 0.3502], ["O", 0.9401, 0.5661, 0.5928], ["O", 0.8442, 0.6928, 0.391], ["Mg", 0.1198, 0.8853, 0.0292]]}, "structure_after_r2scan": {"lattice_angstrom": [[11.626, -0.174, 0.137], [-0.174, 11.777, -0.144], [0.137, -0.144, 11.917]], "sites_fractional": [["O", 0.3102, 0.7465, 0.4916], ["O", 0.2145, 0.1015, 0.8299], ["In", 0.6007, 0.6038, 0.7692], ["O", 0.9656, 0.8395, 0.6242], ["O", 0.5856, 0.6555, 0.3668], ["Mg", 0.8712, 0.7554, 0.0635], ["O", 0.872, 0.8288, 0.2152], ["Mg", 0.3827, 0.9717, 0.0037], ["O", 0.8611, 0.3295, 0.6936], ["In", 0.8519, 0.7154, 0.5706], ["O", 0.3554, 0.8791, 0.8657], ["Mg", 0.5048, 0.5293, 0.2706], ["O", 0.3849, 0.6365, 0.0303], ["In", 0.2171, 0.1459, 0.6658], ["O", 0.8012, 0.4582, 0.2674], ["In", 0.9508, 0.2342, 0.321], ["O", 0.4072, 0.2189, 0.7248], ["Mg", 0.3426, 0.2491, 0.007], ["Mg", 0.9548, 0.342, 0.8306], ["O", 0.913, 0.7222, 0.8959], ["In", 0.5707, 0.0306, 0.3318], ["In", 0.7377, 0.4842, 0.1071], ["In", 0.8284, 0.2252, 0.0306], ["In", 0.6018, 0.7319, 0.5405], ["O", 0.1594, 0.5054, 0.0964], ["O", 0.536, 0.1666, 0.2367], ["Mg", 0.6894, 0.1864, 0.4942], ["O", 0.2416, 0.959, 0.6224], ["O", 0.3991, 0.3649, 0.1165], ["Mg", 0.985, 0.0204, 0.9024], ["In", 0.8935, 0.9927, 0.6443], ["O", 0.2791, 0.296, 0.3098], ["O", 0.7055, 0.5479, 0.5368], ["O", 0.4837, 0.8769, 0.3584], ["O", 0.6785, 0.3101, 0.1066], ["O", 0.1799, 0.521, 0.5362], ["Mg", 0.4966, 0.8656, 0.7771], ["O", 0.6236, 0.3065, 0.5878], ["Mg", 0.6781, 0.3837, 0.8794], ["In", 0.1492, 0.921, 0.2719], ["Mg", 0.3817, 0.8943, 0.2208], ["Mg", 0.4556, 0.4881, 0.0215], ["O", 0.2824, 0.2085, 0.5171], ["Mg", 0.6232, 0.9813, 0.6042], ["Mg", 0.547, 0.727, 0.0298], ["Mg", 0.2303, 0.9436, 0.7905], ["Mg", 0.0255, 0.5018, 0.4569], ["O", 0.9695, 0.1959, 0.9147], ["O", 0.1525, 0.7089, 0.6859], ["O", 0.0284, 0.5015, 0.8312], ["O", 0.7485, 0.5161, 0.7975], ["O", 0.5243, 0.4519, 0.866], ["O", 0.0814, 0.0945, 0.2935], ["Mg", 0.0825, 0.5518, 0.6786], ["In", 0.369, 0.9248, 0.4988], ["Mg", 0.6567, 0.9282, 0.0919], ["O", 0.7585, 0.098, 0.613], ["O", 0.5424, 0.0917, 0.4973], ["O", 0.2761, 0.361, 0.9006], ["O", 0.2557, 0.9418, 0.1157], ["Mg", 0.8849, 0.5596, 0.9041], ["O", 0.4964, 0.6092, 0.6234], ["Mg", 0.1271, 0.832, 0.5689], ["O", 0.5205, 0.7262, 0.8615], ["Mg", 0.8038, 0.4752, 0.643], ["Mg", 0.7548, 0.8308, 0.3391], ["Mg", 0.7213, 0.2377, 0.6965], ["O", 0.9989, 0.9882, 0.0634], ["Mg", 0.7863, 0.8085, 0.8453], ["Mg", 0.2101, 0.3545, 0.1668], ["O", 0.3081, 0.5592, 0.7812], ["In", 0.313, 0.6342, 0.6219], ["O", 0.7116, 0.0736, 0.0251], ["O", 0.1877, 0.2221, 0.0586], ["O", 0.0984, 0.8118, 0.4034], ["O", 0.0858, 0.7757, 0.1598], ["O", 0.7074, 0.9633, 0.2479], ["O", 0.8857, 0.5871, 0.0794], ["O", 0.7171, 0.8702, 0.5018], ["Mg", 0.0661, 0.1335, 0.1268], ["O", 0.8449, 0.9714, 0.8158], ["Mg", 0.5808, 0.1709, 0.0772], ["Mg", 0.981, 0.7385, 0.3011], ["Mg", 0.0653, 0.7477, 0.8291], ["Mg", 0.5028, 0.1416, 0.8247], ["O", 0.3045, 0.7493, 0.2586], ["O", 0.019, 0.3364, 0.4524], ["O", 0.494, 0.8622, 0.6103], ["O", 0.451, 0.1291, 0.9812], ["In", 0.9993, 0.2637, 0.6028], ["Mg", 0.4546, 0.2321, 0.5677], ["O", 0.8325, 0.3929, 0.9567], ["In", 0.2301, 0.6746, 0.1183], ["O", 0.0924, 0.9017, 0.8683], ["O", 0.0428, 0.339, 0.2116], ["In", 0.9912, 0.4982, 0.1859], ["O", 0.5548, 0.394, 0.3471], ["O", 0.1798, 0.6948, 0.9427], ["O", 0.3526, 0.549, 0.3532], ["In", 0.1836, 0.5129, 0.9178], ["Mg", 0.2255, 0.1481, 0.3729], ["O", 0.5826, 0.5644, 0.1141], ["In", 0.2871, 0.405, 0.4495], ["O", 0.4075, 0.4015, 0.5769], ["O", 0.0344, 0.0957, 0.6026], ["Mg", 0.6895, 0.3129, 0.2775], ["O", 0.6639, 0.2212, 0.8464], ["Mg", 0.4399, 0.2965, 0.2575], ["Mg", 0.3462, 0.7095, 0.888], ["Mg", 0.7369, 0.5702, 0.3767], ["Mg", 0.4255, 0.7143, 0.3649], ["Mg", 0.1462, 0.2322, 0.8959], ["Mg", 0.5634, 0.4499, 0.5202], ["O", 0.5847, 0.0058, 0.7729], ["Mg", 0.7128, 0.0583, 0.8619], ["O", 0.1091, 0.2976, 0.7347], ["O", 0.7805, 0.222, 0.3712], ["Mg", 0.2057, 0.6686, 0.3761], ["In", 0.3845, 0.3938, 0.7585], ["O", 0.7144, 0.7989, 0.005], ["O", 0.495, 0.8857, 0.0937], ["O", 0.7179, 0.7399, 0.6994], ["Mg", 0.8709, 0.9921, 0.1778], ["O", 0.0596, 0.5872, 0.3229], ["O", 0.8967, 0.1581, 0.1694], ["O", 0.2972, 0.9987, 0.352], ["O", 0.9426, 0.5601, 0.5918], ["O", 0.8433, 0.6979, 0.397], ["Mg", 0.1208, 0.8788, 0.0286]]}, "run_times": ["r²SCAN and HSE06 on the channel's crystal in our DFT code (8 atoms): 8 s on 16 vCPUs (Intel Xeon).", "melt, quench and vibrations of the glass with PET-MAD, 6 runs (129 atoms): 2,327 to 3,607 s each on 4 vCPUs (AMD EPYC).", "r²SCAN relaxation of the glass in our DFT code, 6 runs (129 atoms): 152 to 751 s each on 16 vCPUs (Intel Xeon).", "levels of the glass in our DFT code, once with HSE06 and twice with dielectric-dependent PBE0, 6 runs (129 atoms): 602 to 876 s each on 16 vCPUs (Intel Xeon).", "melt and quench of the insulator on the channel with PET-MAD, 10 runs (296 atoms): 1,279 to 1,688 s each on 16 vCPUs (AMD EPYC).", "r²SCAN relaxation of the stack in our DFT code, 10 runs (392 atoms): 241 to 1,007 s each on 16 vCPUs (Intel Xeon)."]}